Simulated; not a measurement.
{"formula": "BaNi(SO4)2", "space_group": "C2/m", "property": "surface energy and band edges", "of": {"face": "(1 0 0)", "termination": "O, with O at 0.49 Å and S at 0.97 Å beneath it as cut"}, "method": {"name": "r²SCAN+U (U = 2.4 eV on Ni) on a slab, with HSE06 for the band edges that are marked so", "program": "dft", "known_error": "Magnets with a gap are untested, and on ten faces of other crystals ionisation energies were on average 0.8 eV too low in r²SCAN and 0.4 eV off in HSE06, and up to 1.7 and 1.1 too low. No slab in those tests had a U."}, "notes": ["The slab was started in the crystal's magnetic order, and no other was tried at the face.", "The band edges are the crystal's own, and leave out the face's states in the gap.", "The moments are sizes, for each element's outermost atoms, however deep those lie. Each is within a sphere whose radius is about 0.4 of its atom's shortest bond, so a change in that bond at the face changes the value by that alone.", "The cut parts a slightly buckled plane of atoms, and a face that ends in the whole plane can have very different values.", "The cut breaks 5.0 Ba–O (2.82 Å) and 5.0 S–O (1.45 Å) bonds per nm², for the two new faces together.", "With a U, the d or f electrons at a face may have several states, and no other was sought.", "The slab is bare and stoichiometric. A learned potential (PET-OMat) chose its cut and starting positions, from which r²SCAN+U relaxed it, with its middle held. A reconstruction may have been missed.", "The remaining notes are on the crystal's structure and ground state.", "In our tests on oxides of divalent Mn or Ni, the gap in r²SCAN with a U was mostly too narrow, by up to 1.8 eV.", "r²SCAN+U can choose the wrong magnetic order, or give one to a crystal that really has none."], "caution": "Some of these results are doubtful; see the notes after them.", "values": {"surface_energy_J_per_m2": 0.45, "ionisation_energy_eV": 8.08, "electron_affinity_eV": 3.6, "ionisation_energy_hse06_eV": 8.83, "electron_affinity_hse06_eV": 3.08, "gap_at_face_eV": 3.54, "filled_surface_states_above_valence_top_eV": 0.3, "empty_surface_states_below_conduction_bottom_eV": 0.65, "tensile_surface_stress_averaged_over_directions_N_per_m": 0.8, "outer_atoms_move_out_from_slab_middle_A": {"O": 0.13}, "moment_within_spheres_of_topmost_atoms_μB": {"Ni": 1.71}, "their_moment_within_spheres_in_the_crystal_μB": {"Ni": 1.74}}, "structure": {"cell": {"a": 8.174, "b": 5.219, "c": 7.735, "beta": 95.56}, "sites": [["Ba", "2a", 0, 0, 0], ["Ni", "2c", 0, 0, 0.5], ["S", "4i", 0.375, 0, 0.7051], ["O", "4i", 0.2444, 0, 0.5641], ["O", "4i", 0.3157, 0, 0.8813], ["O", "8j", 0.02, 0.268, 0.3053]], "relaxed_in": "r²SCAN+U (U = 2.4 eV on Ni)", "starting_structure": "a calculated one from the Alexandria database", "slab": {"atoms": 120, "thickness_A": 20.3, "surface_cell": {"a": 9.33, "b": 9.33, "gamma": 68.0}}}, "ground_state": {"method": "r²SCAN+U", "program": "dft", "energy_above_hull_meV_per_atom": 16, "magnetic_order": "antiferromagnetic"}, "notes_on_the_results": {"notes": ["Relaxing forms new S–O bonds of 1.43 Å in place of severed ones.", "It moves O atoms by up to 2.8 Å, so the values are of a face that has rearranged, and may no longer end as it was cut.", "Another cut of this face gives 0.45 J/m²."]}, "run_times": {"this_property": ["The learned potential PET-OMat, first guess at the structure, which DFT may not use (24 atoms): 9 s on 4 vCPUs (AMD EPYC).", "The learned potential PET-OMat, screening and relaxations of candidate slabs, 4 runs: from 2.5 min (at most 96 atoms, 1 face) to 16 min (at most 96 atoms, 11 faces) on 16 vCPUs (AMD EPYC), summing to 30 min.", "r²SCAN+U relaxation in a fixed cell, 8 runs (4 k-points, spin-polarised, cell with vacuum): from 51 s (72 atoms, 7 steps) to 7.2 min (144 atoms, 7 steps) on 16 vCPUs, summing to 25 min.", "r²SCAN+U single point, 15 runs (spin-polarised): from 13 s (24 atoms, 54 k-points) to 11 min (144 atoms, 9 k-points, cell with vacuum) on 16 vCPUs, summing to 39 min.", "r²SCAN+U single point with band energies, 5 runs (spin-polarised): from 11 s (24 atoms, 32 k-points, bands at 1 k-point) to 27 min (144 atoms, 9 k-points, bands at 17 k-points, cell with vacuum) on 16 vCPUs, summing to 48 min.", "r²SCAN+U single point with band energies (24 atoms, 16 k-points, bands at 1 k-point, spin-polarised): 34 s on 4 vCPUs (Intel Xeon).", "HSE06 single point (24 atoms, 16 k-points, spin-polarised): 44 s on 16 vCPUs (AMD EPYC).", "HSE06 single point, 4 runs (4 k-points, spin-polarised, cell with vacuum): from 3.6 min to 7.8 min (both of those: 72 atoms) on 16 vCPUs, summing to 24 min.", "Together these used 44 vCPU-hours.", "These runs were for 4 cuts of its faces together."]}}